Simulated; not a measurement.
{"formula": "LiNdTi2O6", "space_group": "Pmc2_1", "property": "lattice thermal conductivity", "of": {"temperature_K": 600}, "method": {"name": "the phonons' Boltzmann equation with three-phonon, four-phonon and isotope scattering, and wave-like tunnelling between branches, on forces from r²SCAN", "program": "Our DFT code, phono3py 4.13 and FourPhonon 1.3, with our own scripts for the force constants", "known_error": "In our test of r²SCAN near 300 K on 7 crystals with such strongly damped phonons, it was typically a factor of 1.4 from the measured value, and mostly too low."}, "notes": ["The crystal is taken as perfectly ordered, and any mixing of its elements on one kind of site, as in a solid solution, would usually lower the conductivity, and greatly if their masses differ widely.", "The conductivity is a mean over directions, for the perfect lattice as it is at 0 K, whether or not that survives to this temperature.", "The force constants were fitted to the forces in 70 randomly displaced supercells, with Born charges found by perturbation theory in our DFT code with r²SCAN.", "The strongest bonds set the cubic forces' share, which says little of a loosely held atom.", "The carriers' medians are weighted by the heat that each mode carries, and that of the free path needn't be the product of the other two. These medians follow whichever modes still carry the heat, so more scattering can raise them.", "Branches are counted from the lowest at each wavevector.", "The phonons' mesh has 315 wavevectors, and a listed mode's share of the heat is that of all its equivalent wavevectors together. The modes nearest Γ also stand for the longer waves that the mesh misses, so their shares, and those of the lowest frequencies, depend on the mesh.", "Tunnelling between branches is in the conductivity, and is left out of the shares of the heat and of the medians.", "The 4f levels of Nd, which scatter phonons and hold heat in a real crystal, are left out.", "An element's sites are numbered in the order in which the structure lists them.", "Wavevectors q are in the reciprocal axes of the conventional cell.", "Our tests of these vibrations against measurement had no crystal with a partly filled 4f shell in the core.", "The remaining notes are on the crystal's structure and ground state.", "Nd is calculated as trivalent, with its 4f electrons held in the core, so their moment and levels are left out. Its PAW file is pslibrary's, regenerated with an added f projector that was set by agreement with VASP.", "The gap in r²SCAN is usually too narrow, but the 4f levels that are left out, above all Pr's and Tb's, can really lie inside a wide gap, and make the real one narrower still."], "caution": "Some of these results are doubtful; see the notes after them.", "structure": {"cell": {"a": 7.62, "b": 5.329, "c": 5.54}, "sites": [["Li", "2a", 0, 0.2106, 0], ["Nd", "2b", 0.5, 0.2354, 0.0782], ["Ti", "4c", 0.2332, 0.2619, 0.6006], ["O", "2a", 0, 0.1521, 0.6319], ["O", "2b", 0.5, 0.3257, 0.647], ["O", "4c", 0.2135, 0.4439, 0.9342], ["O", "4c", 0.2976, 0.0398, 0.3548]], "relaxed_in": "r²SCAN", "starting_structure": "a calculated one from the Materials Project"}, "values": {"conductivity_W_per_m_K": 2.6, "conductivity_by_axis_W_per_m_K": {"a": 2.8, "b": 2.5, "c": 2.5}, "isotopically_pure_conductivity_W_per_m_K": 2.6, "conductivity_in_100_nm_grains_W_per_m_K": 2.2, "conductivity_by_axis_within_one_100_nm_grain_W_per_m_K": {"a": 2.4, "b": 2.2, "c": 2.2}, "frequency_below_which_heat_is_carried_in_100_nm_grains_cm-1": {"50%": 74, "90%": 369}, "percent_of_heat_by_the_lowest_three_branches_in_100_nm_grains": 71, "lattice_thermal_diffusivity_mm2_per_s": 0.77, "isochoric_heat_capacity_MJ_per_m3_K": 3.41, "heat_carriers": {"median_free_path_nm": 16, "median_speed_km_per_s": 3.6, "median_lifetime_ps": 3.5, "percent_of_heat_capacity_that_carries_half_the_heat": 0.34}, "frequency_below_which_heat_is_carried_cm-1": {"50%": 64, "90%": 272}, "percent_of_heat_by_frequency_cm-1": {"0 to 50": 37, "50 to 100": 38, "100 to 150": 6, "150 to 200": 5, "200 to 250": 3, "250 to 300": 1, "300 to 350": 1, "350 to 400": 1, "400 to 450": 2, "450 to 500": 1, "over 500": 4}, "percent_of_heat_by_branch": {"1": 22, "2": 37, "3": 18, "4": 1, "5": 1, "6": 1, "7 to 60": 19}, "modes_that_carry_the_most_heat": [{"branch": 2, "at": "q = (1/5, 0, 0)", "equivalent_wavevectors": 2, "frequency_cm-1": 37, "speed_km_per_s": 3.9, "lifetime_ps": 29, "percent_of_heat": 6.3}, {"branch": 2, "at": "q = (0, 0, 1/7)", "equivalent_wavevectors": 2, "frequency_cm-1": 34, "speed_km_per_s": 4.0, "lifetime_ps": 23, "percent_of_heat": 5.2}, {"branch": 2, "at": "q = (0, 1/9, 0)", "equivalent_wavevectors": 2, "frequency_cm-1": 30, "speed_km_per_s": 4.2, "lifetime_ps": 26, "percent_of_heat": 5.0}, {"branch": 3, "at": "q = (0, 0, 1/7)", "equivalent_wavevectors": 2, "frequency_cm-1": 58, "speed_km_per_s": 6.4, "lifetime_ps": 7.8, "percent_of_heat": 4.5}, {"branch": 2, "at": "q = (0, 1/9, 1/7)", "equivalent_wavevectors": 4, "frequency_cm-1": 44, "speed_km_per_s": 3.8, "lifetime_ps": 10, "percent_of_heat": 3.4}, {"branch": 2, "at": "q = (1/5, 1/9, 1/7)", "equivalent_wavevectors": 8, "frequency_cm-1": 56, "speed_km_per_s": 3.5, "lifetime_ps": 6.1, "percent_of_heat": 3.1}, {"branch": 1, "at": "q = (1/5, 0, 0)", "equivalent_wavevectors": 2, "frequency_cm-1": 37, "speed_km_per_s": 3.9, "lifetime_ps": 13, "percent_of_heat": 2.8}, {"branch": 1, "at": "q = (1/5, 1/9, 0)", "equivalent_wavevectors": 4, "frequency_cm-1": 43, "speed_km_per_s": 3.6, "lifetime_ps": 8.8, "percent_of_heat": 2.6}], "heat_capacity_weighted_anharmonic_linewidth_percent_of_frequency": 6.7, "cubic_forces_at_classical_thermal_displacements_percent_of_harmonic": 20, "four_phonon_percent_of_heat_carrying_phonons_scattering": 8, "tunnelling_percent_of_conductivity": 37}, "ground_state": {"method": "r²SCAN", "program": "our DFT code", "energy_above_hull_meV_per_atom": 13, "magnetic_order_without_4f_moments": "none"}, "notes_on_the_results": {"notes": ["The conductivity would be 6% higher without four-phonon scattering, and unchanged in the relaxation-time approximation.", "Our own correction for the longest sound waves, which phono3py's mesh samples poorly, gives 13% of the conductivity.", "The grains' walls are taken to scatter every phonon. The conductivity in grains includes 0.96 W/(m K) of tunnelling, which was calculated again with the walls' scattering added to the modes' widths. The values by axis within one grain include tunnelling.", "Tunnelling isn't calculated again for the mean values without four-phonon scattering and with one isotope of each element, but is held at 0.96 W/(m K).", "By the fitted force constants, the lowest optical mode at Γ is 124 cm⁻¹, moving the atoms mostly along b, with 63% of its kinetic energy on Nd, 17% on O (10% on O3) and 17% on Ti; and the lowest mode of the waves that double the cell, at q = (1/2, 0, 0), is 67 cm⁻¹, moving the atoms mostly along c, with 62% of its kinetic energy on Nd, 19% on O and 19% on Ti. A mode can be low because its atoms are heavy, so these shares needn't show which atom is held most loosely.", "At 600 K its phonons are strongly damped. Heat then also shifts their frequencies, which is left out, and can change the value by a third or more.", "A separate calculation of its harmonic spectrum, by frozen waves, found no imaginary mode at its own wavevectors."]}, "run_times": {"this_property": ["Drawing of randomly displaced supercells: 2 s on 4 vCPUs (AMD EPYC).", "Our DFT code, r²SCAN single point, 68 runs: from 8 s (60 atoms, 2×2×2 k-mesh) to 36 s (100 atoms, 6 k-points) on 16 vCPUs (AMD EPYC), summing to 15 min.", "Our DFT code, r²SCAN single point, 6 runs (60 atoms, 6 k-points): 12 to 21 s each on 4 vCPUs (AMD EPYC), summing to 1.9 min.", "Our DFT code, r²SCAN DFPT permittivity and Born charges with their ground state (20 atoms, 36 k-points, 144-point k-mesh for the field's response in a reduced basis): 2.0 min on 16 vCPUs (AMD EPYC).", "phono3py and FourPhonon, phonon Boltzmann transport with three-phonon scattering and randomly sampled four-phonon processes, after a fit of force constants to given forces (20 atoms, 315 three-phonon q-points): 5.7 min on 16 vCPUs (AMD EPYC).", "Together these used 6.2 vCPU-hours."]}}